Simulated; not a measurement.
{"formula": "Ba2Pd5Sn4", "space_group": "Fmmm", "property": "Mössbauer parameters", "of": {"nucleus": "119Sn"}, "method": {"name": "r²SCAN", "program": "dft", "known_error": "In our tests its isomer shifts missed 27 measured ones by 0.12 mm/s on average, and its splittings were typically a quarter off, and too large for tin(II)."}, "notes": ["The parameters are for atoms at rest. Velocities are for the γ ray of 23.87 keV. The splitting has the sign of eQVzz, for the excited level's tabulated quadrupole moment Q of −132 mb (Stone, IAEA, INDC(NDS)-0833, 2021).", "The isomer shift is against CaSnO₃ or SnO₂, from the density at the nucleus by a straight line that is fitted to the measured shifts of 27 sites. How well it ranks similar crystals hasn't been tested.", "Spin–orbit coupling is left out, which can move the gradients at and beside Sn. In our tests it moved some heavy elements' by next to nothing, and Bi's in Bi₂Se₃ by over half."], "values": {"sites": {"Sn": {"isomer_shift_mm_per_s": 1.9, "quadrupole_splitting_mm_per_s": 1.03, "Vzz_1e21_V_per_m2": -11.5, "asymmetry": 0.71, "Vzz_axis": "at 31° to its shortest bond (to Pd)"}}}, "structure": {"cell": {"a": 6.284, "b": 11.102, "c": 15.504}, "sites": [["Ba", "8i", 0, 0, 0.362], ["Pd", "4a", 0, 0, 0], ["Pd", "8e", 0.25, 0.25, 0], ["Pd", "8f", 0.25, 0.25, 0.25], ["Sn", "16m", 0, 0.1616, 0.1268]], "relaxed_in": "r²SCAN", "starting_structure": "a calculated one from the Alexandria database"}, "ground_state": {"method": "r²SCAN", "program": "dft", "energy_above_hull_meV_per_atom": 51, "magnetic_order": "none"}, "notes_on_the_results": {"notes": ["By Löwdin's projections, Sn's valence shell holds 1.40 s and 2.77 p electrons, of which the p orbital along the axis of Vzz holds 0.99 electrons, and the two across it 0.89 each on average. These counts move charge from anions to cations, so they compare only between sites with like neighbours, and to about 0.03 electron. In our tests an imbalance of under 0.2 electron followed the gradient poorly. In a few test crystals an s electron was worth about +3.6 mm/s of shift, and a p electron −0.4.", "The remaining notes are on the crystal's structure and ground state.", "Another structure of this formula, one built by analogy with a form of Ba₂Pd₅Ge₄, in space group Cmce, lies 41 meV per atom below the crystal."]}, "run_times": {"this_property": ["r²SCAN single point with electric field gradients, 2 runs (11 atoms): 12 s (384 k-points) and 18 s (640 k-points) on 16 vCPUs (Intel Xeon).", "r²SCAN single point (11 atoms, 384 k-points): 15 s on 16 vCPUs (Intel Xeon).", "Together these used 12 vCPU-minutes."]}}